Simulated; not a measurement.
{"formula": "Pd7AuAs2", "space_group": "I4/mmm", "property": "Bader charges", "method": {"name": "r²SCAN, with Bader's analysis of the density", "program": "our DFT code", "known_error": "In our tests on over 100 crystals, our DFT code's and VASP's mean charges of an element differed by 0.01 e in the median, and by about 0.3 e at most, in perchlorates, where our DFT code's match a calculation with all the electrons."}, "notes": ["A Bader charge is not an oxidation state: in a salt it's usually smaller, and in an alloy it also counts how the atoms share the space.", "Our own script averages the atoms' charges, and gives any maximum of the density on a bond between two like atoms of a non-metal or metalloid to those atoms.", "Electrons between the atoms, as in an electride, count as an atom's unless the density has a maximum there.", "The values leave out spin–orbit coupling."], "structure": {"cell": {"a": 4.024, "c": 20.051}, "sites": [["Pd", "2a", 0, 0, 0], ["Pd", "4d", 0, 0.5, 0.25], ["Pd", "8g", 0, 0.5, 0.1004], ["Au", "2b", 0, 0, 0.5], ["As", "4e", 0, 0, 0.1711]], "relaxed_in": "r²SCAN", "starting_structure": "a calculated one from the Alexandria database"}, "values": {"mean_charges_e": {"Pd": -0.03, "Au": -0.19, "As": 0.2}, "mean_basin_volumes_Å3": {"Pd": 16.5, "Au": 18.0, "As": 14.4}}, "ground_state": {"method": "r²SCAN", "program": "our DFT code", "energy_above_hull_meV_per_atom": 30, "magnetic_order": "none"}, "run_times": {"this_property": ["Our DFT code, r²SCAN single point with Bader charges (10 atoms, 576 k-points): 30 s on 4 vCPUs (AMD EPYC)."]}}